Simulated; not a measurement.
{"formula": "RbPu3O9", "space_group": "P-1", "property": "electric field gradients and quadrupole couplings", "method": {"name": "r²SCAN+U (U = 1 eV on Pu)", "program": "dft", "known_error": "In our tests on 74 crystals, none a known magnet or with a U, 83 quadrupole couplings lay typically 10% from the measured ones, but small ones can be far off, and in four salts with nearly degenerate d orbitals Fe's Mössbauer splittings were mostly 1.6 to 3 times too large."}, "notes": ["The gradients are for atoms at rest. Vzz is the tensor's principal value of largest size. A coupling is the size of eQVzz/h, for the isotope's tabulated quadrupole moment Q (Stone, IAEA, INDC(NDS)-0833, 2021). A site's number counts its element's sites in the structure's order.", "Spin–orbit coupling is left out, which can move the gradients at and beside Pu. In our tests it moved some heavy elements' by next to nothing, and Bi's in Bi₂Se₃ by over half.", "The gradients are those of the magnetic state, whose order, uneven filling of the orbitals or slight distortion can give a site a gradient or an asymmetry that the structure's symmetry forbids. Where it makes a site's atoms differ, the largest is given. An NQR line leaves out the hyperfine field of that order, which would split it.", "The remaining notes are on the crystal's structure and ground state.", "r²SCAN+U can choose the wrong magnetic order, or give one to a crystal that really has none.", "With a U, an order of the f orbitals can distort a crystal far more than it really does."], "caution": "Some of these results are doubtful; see the notes after them.", "values": {"sites": {"Rb": {"Vzz_1e21_V_per_m2": 2.7, "asymmetry": 0.26, "Vzz_axis": "at 59° to its shortest bond (to O)", "isotope": "87Rb", "quadrupole_coupling_size_MHz": 8.7, "highest_NQR_line_MHz": 4.4}, "Pu1": {"Vzz_1e21_V_per_m2": null}, "Pu2": {"Vzz_1e21_V_per_m2": null}, "Pu3": {"Vzz_1e21_V_per_m2": null}, "O1": {"Vzz_1e21_V_per_m2": -6.55, "asymmetry": 0.9, "isotope": "17O", "quadrupole_coupling_size_MHz": 4.06, "highest_NQR_line_MHz": 1.09}, "O2": {"Vzz_1e21_V_per_m2": -7.1, "asymmetry": 0.84, "isotope": "17O", "quadrupole_coupling_size_MHz": 4.39, "highest_NQR_line_MHz": 1.19}, "O3": {"Vzz_1e21_V_per_m2": 6.11, "asymmetry": 0.88, "isotope": "17O", "quadrupole_coupling_size_MHz": 3.78, "highest_NQR_line_MHz": 1.02}, "O4": {"Vzz_1e21_V_per_m2": 5.49, "asymmetry": 0.58, "isotope": "17O", "quadrupole_coupling_size_MHz": 3.4, "highest_NQR_line_MHz": 0.964}, "O5": {"Vzz_1e21_V_per_m2": 4.9, "asymmetry": 0.73, "isotope": "17O", "quadrupole_coupling_size_MHz": 3.03, "highest_NQR_line_MHz": 0.838}, "O6": {"Vzz_1e21_V_per_m2": 4.96, "asymmetry": 0.55, "isotope": "17O", "quadrupole_coupling_size_MHz": 3.07, "highest_NQR_line_MHz": 0.875}}}, "structure": {"cell": {"a": 4.165, "b": 7.985, "c": 8.022, "alpha": 60.27, "beta": 89.28, "gamma": 89.45}, "sites": [["Rb", "1a", 0, 0, 0], ["Pu", "1e", 0.5, 0.5, 0], ["Pu", "1f", 0.5, 0, 0.5], ["Pu", "1h", 0.5, 0.5, 0.5], ["O", "1b", 0, 0, 0.5], ["O", "1c", 0, 0.5, 0], ["O", "1g", 0, 0.5, 0.5], ["O", "2i", 0.4874, 0.7637, 0.8263], ["O", "2i", 0.4954, 0.8252, 0.4034], ["O", "2i", 0.4968, 0.5875, 0.2287]], "relaxed_in": "r²SCAN+U (U = 1 eV on Pu)", "starting_structure": "a calculated one from the Alexandria database"}, "ground_state": {"method": "r²SCAN+U", "program": "dft", "energy_above_hull_meV_per_atom": 164, "magnetic_order": "ferromagnetic", "kind_of_order_is_decided_in_this_method": false}, "notes_on_the_results": {"notes": ["In 10²¹ V/m², Vzz comes out as +66.9 (asymmetry 0.51) at Pu1, −49.6 (asymmetry 0.67) at Pu2 and −36.4 (asymmetry 0.93) at Pu3. That isn't given as a value, since the f shell may be partly filled, and this calculation can't be relied on for which of its orbitals are filled.", "At O1, O2, O3, O4, O5 and O6, a coarser mesh of k-points may change the gradient by up to a quarter, or by 0.04 × 10²¹ V/m² where it is small.", "Where the asymmetry is near 1, Vzz's sign and axis say little.", "The remaining notes are on the crystal's structure and ground state.", "The crystal's relaxation began in space group P6/mmm with 13 atoms in the primitive cell, and didn't keep that symmetry.", "The ground state's moments on plutonium are the spins alone, without the orbital moments that spin–orbit coupling brings. The real moments on plutonium, and their order, may be quite different, or they may vanish.", "The magnetic order is undecided, since the lowest states are too close to rank with confidence.", "The electrons with a U may settle in several states, and this is the lowest that a search found in this cell.", "The crystal comes out as a metal with its U, which suits insulators: a U favours moments, and an order of charges or orbitals that would open a gap can be missed."]}, "run_times": {"this_property": ["r²SCAN+U single point with electric field gradients, 2 runs (13 atoms, spin-polarised): 75 s (420 k-points) and 8.2 min (840 k-points) on 16 vCPUs."]}}